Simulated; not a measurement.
{"formula": "SrPdCuSb2", "space_group": "P4/nmm", "property": "electric field gradients and quadrupole couplings", "method": {"name": "r²SCAN", "program": "our DFT code", "known_error": "In our tests on 74 crystals, 83 quadrupole couplings of various elements lay typically 10% from the measured ones, and within 25% four times in five, though small ones can be far off."}, "notes": ["The gradients are for atoms at rest. Vzz is the tensor's principal value of largest size. A coupling is the size of eQVzz/h, for the isotope's tabulated quadrupole moment Q (Stone, IAEA, INDC(NDS)-0833, 2021). A site's number counts its element's sites in the structure's order.", "Spin–orbit coupling is left out, which can move the gradients at and beside Sb. In our tests it moved some heavy elements' by next to nothing, and Bi's in Bi₂Se₃ by over half.", "The gradient at Pd is what is left of large parts that cancel. In our repeats of gradients over 0.3 × 10²¹ V/m² that passed our other checks, our DFT code's and VASP's sizes differed by over a quarter at 3 of 36 sites of Pd and 12 of 55 of Pt."], "caution": "Some of these results are doubtful; see the notes after them.", "values": {"sites": {"Sr": {"Vzz_1e21_V_per_m2": 0.16, "asymmetry": 0.0, "isotope": "87Sr", "quadrupole_coupling_size_MHz": 1.17, "highest_NQR_line_MHz": 0.194}, "Pd": {"Vzz_1e21_V_per_m2": 1.45, "asymmetry": 0.0, "isotope": "105Pd", "quadrupole_coupling_size_MHz": 23.2, "highest_NQR_line_MHz": 6.95}, "Cu": {"Vzz_1e21_V_per_m2": -0.88, "asymmetry": 0.0, "Vzz_axis": "along c (towards a neighbouring Sb)", "isotope": "63Cu", "quadrupole_coupling_size_MHz": 4.66, "highest_NQR_line_MHz": 2.33}, "Sb1": {"Vzz_1e21_V_per_m2": -25.0, "asymmetry": 0.0, "isotope": "121Sb", "quadrupole_coupling_size_MHz": 328, "highest_NQR_line_MHz": 98.4}, "Sb2": {"Vzz_1e21_V_per_m2": 0.55, "asymmetry": 0.0, "isotope": "121Sb", "quadrupole_coupling_size_MHz": 7.23, "highest_NQR_line_MHz": 2.17}}}, "structure": {"origin_choice": 2, "cell": {"a": 4.687, "c": 10.438}, "sites": [["Sr", "2c", 0.25, 0.25, 0.241], ["Pd", "2a", 0.75, 0.25, 0], ["Cu", "2c", 0.25, 0.25, 0.6253], ["Sb", "2b", 0.75, 0.25, 0.5], ["Sb", "2c", 0.25, 0.25, 0.8712]], "relaxed_in": "r²SCAN", "starting_structure": "a calculated one from the Open Quantum Materials Database"}, "ground_state": {"method": "r²SCAN", "program": "our DFT code", "energy_above_hull_meV_per_atom": 31, "magnetic_order": "none"}, "notes_on_the_results": {"notes": ["At Cu, a coarser mesh of k-points changes the gradient by 10%.", "By Löwdin's projections, Cu's d orbitals hold 9.74 electrons, and dxy + dx²−y² − (dxz + dyz)/2 − dz² is 0.00, with z along the axis of Vzz. These counts move charge from anions to cations, so they compare only between sites with like neighbours, and to about 0.03 electron. A positive imbalance makes Vzz more positive, but uneven p orbitals, which aren't counted, often outweigh it.", "At Sr, Pd, Sb1 and Sb2, a coarser mesh of k-points may change the gradient by up to a quarter, or by 0.04 × 10²¹ V/m² where it is small."]}, "run_times": {"this_property": ["Our DFT code, r²SCAN single point with electric field gradients (10 atoms, 1,690 k-points): 18 s on 16 vCPUs (AMD EPYC).", "Our DFT code, r²SCAN single point with electric field gradients (10 atoms, 784 k-points): 49 s on 4 vCPUs (Intel Xeon).", "Our DFT code, r²SCAN single point (10 atoms, 384 k-points): 36 s on 4 vCPUs (Intel Xeon).", "Together these used 10 vCPU-minutes."]}}